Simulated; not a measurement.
{"formula": "BaCa2Ag6", "space_group": "P6/mmm", "property": "relaxed structure and formation energy", "method": {"name": "r²SCAN", "program": "dft", "known_error": "On alloys and other crystals with few anions or none in our tests, it missed measured formation enthalpies by 0.05 eV per atom and volumes by 1.5% on average. Its competing phases and elements may have used any of our builds. Put on one zero, their energies agreed within 0.13 meV per atom in nine of ten, but about one magnetic run in fifty ended in another state."}, "notes": ["A learned potential took the relaxation's first steps, and DFT finished it. No distortion of lower symmetry was looked for, except any that an order of spins or orbitals brings, so the crystal may be unstable against one.", "The hull is built from a list of measured and predicted phases of these elements, in the same method. Most of those were relaxed by a learned potential and then loosely by DFT, which in a few left the potential's cell as it was.", "In our tests the cohesive energies of 22 transition metals missed by 0.4 eV per atom on average, and a compound carries its elements' errors in proportion.", "The states at the Fermi level are averaged over about 0.1 eV.", "The formation energy is relative to bcc Ba, fcc Ca and fcc Ag.", "Our list of phases has no other structure of this formula, so none was compared."], "structure": {"cell": {"a": 8.287, "c": 3.841}, "sites": [["Ba", "1a", 0, 0, 0], ["Ca", "2c", "1/3", "2/3", 0], ["Ag", "6k", 0.338, 0, 0.5]], "relaxed_in": "r²SCAN", "before_relaxation": {"source": "a calculated one from the Alexandria database", "space_group": "P6/mmm", "cell": {"a": 8.42, "c": 3.8}, "sites": [["Ba", "1a", 0, 0, 0], ["Ca", "2c", "1/3", "2/3", 0], ["Ag", "6k", 0.3383, 0, 0.5]]}}, "values": {"formation_energy_eV_per_atom": -0.231, "energy_above_hull_meV_per_atom": 53, "cohesive_energy_eV_per_atom": 2.83, "band_gap_eV": 0.0, "states_at_fermi_level_per_eV_per_atom": 0.4, "unenhanced_sommerfeld_coefficient_mJ_per_K2_per_mol_of_atoms": 0.95, "density_g_per_cm3": 6.29, "volume_Å3_per_atom": 25.38, "magnetic_order": "none", "dimensions_of_bonding": 3, "is_polar": false, "nearest_neighbours_Å": {"Ag–Ag": 2.68, "Ca–Ag": 3.35, "Ba–Ag": 3.4}, "neighbours": {"Ba": "12 Ag at 3.40 Å and 2 Ba at 3.84 Å", "Ca": "12 Ag at 3.35 Å and 2 Ca at 3.84 Å", "Ag": "3 Ag (1 at 2.68 and 2 at 2.80 Å), 4 Ca at 3.35 Å and 2 Ba at 3.40 Å"}, "lowest_mixture_of_other_formulas": [{"formula": "CaAg2", "space_group": "Imma", "share_of_atoms": 0.667, "formation_energy_eV_per_atom": -0.28, "structure_is_from": "the Materials Project"}, {"formula": "BaAg2", "space_group": "P6/mmm", "share_of_atoms": 0.333, "formation_energy_eV_per_atom": -0.291, "structure_is_from": "the Materials Project"}], "energy_above_that_mixture_meV_per_atom": 53}, "notes_on_the_results": {"notes": ["The BaAg₂ in the mixture lies 7 meV per atom below a measured form, which is in space group Imma (COD 2009180).", "No lower state came from starting with parallel spins."]}, "run_times": {"relaxation_and_ground_state": ["The learned potential PET-MAD, first guess at the structure, which DFT may not use (9 atoms): 12 s on 4 vCPUs (AMD EPYC).", "r²SCAN single point, 5 runs (9 atoms): from 9 s (225 k-points, light settings) to 19 s (468 k-points) on 4 vCPUs (AMD EPYC), summing to 69 s.", "r²SCAN relaxation, 2 runs (9 atoms, 5 steps): 8 s (250 k-points) and 16 s (468 k-points) on 16 vCPUs (AMD EPYC).", "r²SCAN single point with band energies (9 atoms, 250 k-points, bands at 108 k-points): 9 s on 16 vCPUs (AMD EPYC).", "Together these used 14 vCPU-minutes."]}}